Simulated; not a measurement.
{"property": "hyperfine couplings of a paramagnetic defect, as ESR and ENDOR would see them", "host": "4H-SiC", "formula": "SiC", "defect": "Si on a site of C next to an interstitial O", "symbol": "Si_C–O_i", "charge": 1, "spin_S": "1/2", "lies_on": "the quasi-cubic site of C", "method": "Every coupling is calculated by DFT, and not measured, in the plane-wave PAW program VASP 6.6.1 (a patched build), with the tensors as in Szász, Hornos, Marsman and Gali (Phys. Rev. B 88, 075202). Each is under its method's name: the screened hybrid HSE06; DD-PBE0, an unscreened hybrid with a share of 1/ε∞ = 0.151 of exact exchange (with ε∞ from r²SCAN in our DFT code); the meta-GGA r²SCAN; or the GGA PBEsol. With less exact exchange a trapped carrier tends to spread further. The cell has 160 sites, on r²SCAN's lattice from our DFT code, with the Γ point alone, a cutoff of 400 eV and the PAW files C, O and Si_GW. The starting structure and the spin came from an earlier search over sites, shapes and spins, in r²SCAN and HSE06 in our DFT code. HSE06 relaxed it at that spin, aiming at forces under 0.05 eV/Å. Each method was then made self-consistent at that one structure and spin, from HSE06's orbitals. To show the one k-point's error, which is probably smaller in the hybrids, PBEsol was also run on a 2×2×2 Monkhorst–Pack mesh. The contact term includes VASP's perturbative term for the core's polarisation at C and O, which VASP finds with a GGA's potential in every method. It leaves out the frozen core's polarisation at Si. The calculation is scalar-relativistic, with no spin–orbit coupling, and so has no g shift and no orbital term. It has no vibrations either. Nuclear spins, moments and abundances are from EasySpin's table, after Stone (IAEA INDC(NDS)-0658 and 0650).", "lab_check": "For nuclei other than transition-metal guests' own, the method passed its check against 73 measured couplings of 45 centres: HSE06's median error in a coupling's size was 7%, with 65 within 30%. DD-PBE0's was 7%, r²SCAN's 10% and PBEsol's 19%. HSE06's median error in 16 measured quadrupole couplings' sizes was 8%, and 58 of 71 centres had the point group of their source's model. Signs weren't checked, and many of the measured values were read from abstracts or from others' tables. Another 8 measured centres have no finished calculation.", "known_error": "In tests in HSE06 on a few centres, the largest coupling of the atom with the most spin changed by up to 7% in a cell twice as large (5 centres, in SiC, AlN, Si₃N₄ and HfO₂), by up to 3% with a higher cutoff and finer grids (9 centres), and by under 1% when relaxed further (10). In the first two of those tests, weaker couplings changed by up to 11% and 6%. All of those were at the Γ point. For five more centres in smaller cells of InGaZnO₄, In₂O₃ and ZnO, three of them at a mean-value point, the higher cutoff and finer grids changed none by over 4%. In narrower gaps the spin reaches further, and the errors are larger: for Se⁺ in Si, in PBEsol, 512 sites on a mesh changed the nearest Si's coupling by about 20%, and a weaker one by over a factor of two. Each PAW file was tested on a few small radicals or free ions, against all-electron X2C in PySCF in the same functional, with the coupling's operator by our own code. Each isotope below has VASP's error in a for the worst test with s-like spin, and for the worst with pure p or d spin, whose a comes from polarisation alone, where there was such a test. Those errors are percentages of the all-electron HSE06 value, and a positive one lies on the side away from zero. With p or d spin, much of r²SCAN's and PBEsol's difference from HSE06 in a is this error in the core's treatment, so b and the atoms' spins compare the functionals more fairly. The field gradients weren't tested in that way. Quadrupole couplings of B, Zn, Ga, Ge and In may be somewhat off. Searching 61 defects again, with three times the random moves, found a lower state at 7 of their 183 stable charges (4%).", "definitions": "Couplings are for H = S·A·I, with the state's whole spin S, and include the sign of the isotope's magnetic moment. The isotropic part a is the contact term. The axial part b is half of the dipolar principal value of largest size, so an axial tensor has a + 2b along its axis and a − b across it. At g = 2, 28.0 MHz splits a line by 1 mT. Vzz is the electric field gradient's principal value of largest size, and η is |Vxx − Vyy|/|Vzz|. In the methods other than HSE06, b and Vzz are from the principal values whose axes lie nearest to HSE06's. An atom's spin is the net spin, in electrons, of all the space that is nearer to it than to any other atom, so a vacancy's is shared among its neighbours. The parts by angular momentum are those within its PAW sphere, which misses much of a diffuse orbital and can take in some of a neighbour's. Places are in Å from the defect's middle. They and the axes are in the Cartesian frame of the primitive cell below. A small v is a vacancy.", "notes": ["In the search this charge was never the lowest, at any Fermi level in the gap, so it would be seen only out of equilibrium, as after light or irradiation."], "structure_in_HSE06": {"in_words": "One O lies between the sites, with 3 Si at 1.63 to 1.96 Å. One Si lies 0.52 Å from a 4-fold site of C, with 1 O at 1.63 Å, 3 Si at 2.12 to 2.28 Å and 1 C at 2.75 Å. Those two atoms are 1.63 Å apart.", "atoms_as_element_x_y_z_spin": ["O 0.65 0.10 0.48 0.08", "Si -0.65 -0.10 -0.48 0.34", "Si 1.68 -1.17 0.62 0.02", "Si -0.18 1.88 0.55 0.18", "Si -0.20 -0.19 -2.55 0.01", "Si -2.09 -1.27 0.56 0.01", "C 1.42 -1.15 2.45 0.00", "C 3.02 -0.20 -0.21 0.00", "C -0.23 1.63 2.38 0.00", "Si -0.18 -0.20 2.93 0.00", "C 1.37 2.54 -0.21 0.01"]}, "spin_on_all_atoms_by_element": {"HSE06": {"C": 0.27, "O": 0.08, "Si": 0.65}, "DD-PBE0": {"C": 0.28, "O": 0.08, "Si": 0.65}, "r²SCAN": {"C": 0.28, "O": 0.08, "Si": 0.64}, "PBEsol": {"C": 0.3, "O": 0.07, "Si": 0.63}, "PBEsol on the mesh": {"C": 0.3, "O": 0.08, "Si": 0.62}}, "isotopes": {"²⁹Si": {"I": "1/2", "γ/2π_MHz/T": -8.465, "natural_abundance_percent": 4.6832, "tests_on_radicals": {"with s-like spin": {"all_electron_a_in_HSE06_MHz": -416, "VASP's_error_percent": {"HSE06": 1, "r²SCAN": -5, "PBEsol": 2}}, "with pure p spin": {"all_electron_a_in_HSE06_MHz": -145, "VASP's_error_percent": {"HSE06": 3, "r²SCAN": -15, "PBEsol": 8}}, "VASP's_error_in_b_in_HSE06_percent": -1}}, "¹⁷O": {"I": "5/2", "γ/2π_MHz/T": -5.774, "Q_barn": -0.0256, "natural_abundance_percent": 0.038, "tests_on_radicals": {"with s-like spin": {"all_electron_a_in_HSE06_MHz": -275, "VASP's_error_percent": {"HSE06": 3, "r²SCAN": 15, "PBEsol": 6}}, "with pure p spin": {"all_electron_a_in_HSE06_MHz": -58.8, "VASP's_error_percent": {"HSE06": 5, "r²SCAN": 69, "PBEsol": 19}}, "VASP's_error_in_b_in_HSE06_percent": 2}}, "¹³C": {"I": "1/2", "γ/2π_MHz/T": 10.708, "natural_abundance_percent": 1.07, "tests_on_radicals": {"with s-like spin": {"all_electron_a_in_HSE06_MHz": 288, "VASP's_error_percent": {"HSE06": 1, "r²SCAN": 9, "PBEsol": 5}}, "with pure p spin": {"all_electron_a_in_HSE06_MHz": 83.2, "VASP's_error_percent": {"HSE06": 5, "r²SCAN": 40, "PBEsol": 19}}, "VASP's_error_in_b_in_HSE06_percent": 3}}}, "about_the_shells": "No symmetry was imposed on the runs. The approximate point group has those of the crystal's operations that keep the nearby atoms within 0.07 Å (0.2 Å in a flexible network, if its bonds match), and the main spins and their couplings within 15%, in HSE06 or on a mesh if one was run. Spins and tensors are averaged over it, since the supercell and its k-point often have less symmetry than the defect. Where they split like nuclei by more than that, the group found is too low. A shell is the nuclei of one element that lie about as far from the defect's middle and whose principal values match within about 5% of the largest, by symmetry or by chance. Its values are their mean, and its place, neighbours and axis are those of one of them. Only the defect's own atoms, those with the most spin and the most strongly coupled are given, and none that lies nearly as close to the defect's image in the next cell. The values are for one frozen structure, whose spin can be gathered on fewer atoms than ESR finds. A real centre that hops or tunnels between like distortions shows their average, and one on another of the host's sites may differ.", "approximate_point_group": "C1", "shells": [{"nucleus": "²⁹Si", "count": 1, "role": "the defect's own and the one with the most spin in HSE06", "place_Å": "-0.65 -0.10 -0.48", "neighbours": "1 O at 1.63 Å and 3 Si at 2.12 to 2.28 Å", "spin_on_each_atom": {"HSE06": 0.338, "DD-PBE0": 0.327, "r²SCAN": 0.337, "PBEsol": 0.295, "PBEsol on the mesh": 0.31}, "spin_in_its_sphere_in_HSE06": {"s": 0.01, "p": 0.159, "d": 0.011}, "isotropic_a_MHz": {"HSE06": -59.5, "DD-PBE0": -52.0, "r²SCAN": -82.2}, "axial_b_MHz": {"HSE06": -54.5, "DD-PBE0": -53.0, "r²SCAN": -53.9, "PBEsol": -48.0, "PBEsol on the mesh": -50.2}, "principal_values_in_HSE06_MHz": [-168, -6.37, -3.54], "axis_of_b_in_HSE06": "-0.18 0.96 0.21"}, {"nucleus": "¹⁷O", "count": 1, "role": "the defect's own", "place_Å": "0.65 0.10 0.48", "from_the_nearest_atom_with_the_most_spin_Å": 1.63, "neighbours": "3 Si at 1.63 to 1.96 Å", "spin_on_each_atom": {"HSE06": 0.082, "DD-PBE0": 0.079, "r²SCAN": 0.082, "PBEsol": 0.072, "PBEsol on the mesh": 0.081}, "spin_in_its_sphere_in_HSE06": {"s": 0.008, "p": 0.056}, "isotropic_a_MHz": {"HSE06": -74.5, "DD-PBE0": -69.8, "r²SCAN": -81.0, "PBEsol": -58.9, "PBEsol on the mesh": -53.7}, "core's_part_of_a_in_HSE06_MHz": 8.86, "axial_b_MHz": {"HSE06": -12.1, "DD-PBE0": -11.7, "r²SCAN": -12.1, "PBEsol": -10.4, "PBEsol on the mesh": -12.1}, "principal_values_in_HSE06_MHz": [-98.8, -62.7, -62.1], "axis_of_b_in_HSE06": "-0.60 0.78 -0.17", "quadrupole_coupling_eQVzz/h_MHz": {"HSE06": 5.46, "DD-PBE0": 5.38, "r²SCAN": 5.39, "PBEsol": 5.12, "PBEsol on the mesh": 5.17}, "η_in_HSE06": 0.67}, {"nucleus": "¹³C", "count": 1, "place_Å": "-1.80 2.53 -0.21", "from_the_nearest_atom_with_the_most_spin_Å": 2.88, "neighbours": "4 Si at 1.89 to 1.91 Å", "spin_on_each_atom": {"HSE06": 0.152, "DD-PBE0": 0.149, "r²SCAN": 0.15, "PBEsol": 0.143, "PBEsol on the mesh": 0.145}, "spin_in_its_sphere_in_HSE06": {"s": 0.014, "p": 0.077}, "isotropic_a_MHz": {"HSE06": 86.3, "DD-PBE0": 81.2, "r²SCAN": 96.1, "PBEsol": 70.9, "PBEsol on the mesh": 78.9}, "core's_part_of_a_in_HSE06_MHz": -14.3, "axial_b_MHz": {"HSE06": 14.1, "DD-PBE0": 13.9, "r²SCAN": 14.4, "PBEsol": 13.0, "PBEsol on the mesh": 13.1}, "principal_values_in_HSE06_MHz": [114, 72.5, 71.8], "axis_of_b_in_HSE06": "-0.55 0.84 -0.04"}, {"nucleus": "²⁹Si", "count": 1, "place_Å": "-0.18 1.88 0.55", "from_the_nearest_atom_with_the_most_spin_Å": 2.28, "neighbours": "3 C at 1.85 to 1.90 Å, 1 O at 1.96 Å and 1 Si at 2.28 Å", "spin_on_each_atom": {"HSE06": 0.175, "DD-PBE0": 0.172, "r²SCAN": 0.173, "PBEsol": 0.161, "PBEsol on the mesh": 0.156}, "spin_in_its_sphere_in_HSE06": {"s": 0.006, "p": 0.065, "d": 0.023}, "isotropic_a_MHz": {"HSE06": -45.3, "DD-PBE0": -45.1, "r²SCAN": -60.3, "PBEsol": -49.7, "PBEsol on the mesh": -43.7}, "axial_b_MHz": {"HSE06": -23.8, "DD-PBE0": -23.5, "r²SCAN": -23.4, "PBEsol": -22.1, "PBEsol on the mesh": -20.7}, "principal_values_in_HSE06_MHz": [-92.9, -23.1, -19.8], "axis_of_b_in_HSE06": "0.03 0.94 0.34"}, {"nucleus": "²⁹Si", "count": 1, "place_Å": "-1.78 4.30 0.43", "from_the_nearest_atom_with_the_most_spin_Å": 4.63, "neighbours": "4 C at 1.87 to 1.89 Å", "spin_on_each_atom": {"HSE06": 0.044, "DD-PBE0": 0.044, "r²SCAN": 0.044, "PBEsol": 0.045, "PBEsol on the mesh": 0.045}, "spin_in_its_sphere_in_HSE06": {"s": 0.006, "p": 0.018, "d": 0.007}, "isotropic_a_MHz": {"HSE06": -51.3, "DD-PBE0": -51.2, "r²SCAN": -55.7, "PBEsol": -51.2, "PBEsol on the mesh": -59.1}, "axial_b_MHz": {"HSE06": -7.06, "DD-PBE0": -7.05, "r²SCAN": -7.21, "PBEsol": -6.81, "PBEsol on the mesh": -6.74}, "principal_values_in_HSE06_MHz": [-65.4, -45.0, -43.5], "axis_of_b_in_HSE06": "0.16 0.91 0.38"}, {"nucleus": "²⁹Si", "count": 1, "place_Å": "1.68 -1.17 0.62", "from_the_nearest_atom_with_the_most_spin_Å": 2.79, "neighbours": "1 O at 1.65 Å and 3 C at 1.85 to 1.86 Å", "spin_on_each_atom": {"HSE06": 0.021, "DD-PBE0": 0.022, "r²SCAN": 0.022, "PBEsol": 0.024, "PBEsol on the mesh": 0.018}, "spin_in_its_sphere_in_HSE06": {"s": 0.005, "p": 0.015, "d": 0.003}, "isotropic_a_MHz": {"HSE06": -47.1, "DD-PBE0": -47.4, "r²SCAN": -49.6, "PBEsol": -47.7, "PBEsol on the mesh": -36.3}, "axial_b_MHz": {"HSE06": -5.51, "DD-PBE0": -5.68, "r²SCAN": -5.62, "PBEsol": -5.97, "PBEsol on the mesh": -4.42}, "principal_values_in_HSE06_MHz": [-58.1, -42.0, -41.1], "axis_of_b_in_HSE06": "0.82 -0.48 0.31"}, {"nucleus": "¹³C", "count": 1, "place_Å": "-3.31 5.16 -0.21", "from_the_nearest_atom_with_the_most_spin_Å": 5.91, "neighbours": "4 Si at 1.87 to 1.89 Å", "spin_on_each_atom": {"HSE06": 0.025, "DD-PBE0": 0.026, "r²SCAN": 0.026, "PBEsol": 0.027, "PBEsol on the mesh": 0.026}, "spin_in_its_sphere_in_HSE06": {"s": 0.003, "p": 0.012}, "isotropic_a_MHz": {"HSE06": 16.3, "DD-PBE0": 16.4, "r²SCAN": 18.7, "PBEsol": 16.9, "PBEsol on the mesh": 17.0}, "core's_part_of_a_in_HSE06_MHz": -2.22, "axial_b_MHz": {"HSE06": 2.5, "DD-PBE0": 2.54, "r²SCAN": 2.62, "PBEsol": 2.57, "PBEsol on the mesh": 2.39}, "principal_values_in_HSE06_MHz": [21.3, 13.8, 13.8], "axis_of_b_in_HSE06": "-0.66 0.72 -0.19"}, {"nucleus": "¹³C", "count": 2, "place_Å": "-1.81 -2.94 -0.21", "from_the_nearest_atom_with_the_most_spin_Å": 3.08, "neighbours": "4 Si at 1.86 to 1.90 Å", "spin_on_each_atom": {"HSE06": 0.027, "DD-PBE0": 0.028, "r²SCAN": 0.028, "PBEsol": 0.03, "PBEsol on the mesh": 0.032}, "spin_in_its_sphere_in_HSE06": {"s": 0.002, "p": 0.014}, "isotropic_a_MHz": {"HSE06": 12.7, "DD-PBE0": 12.3, "r²SCAN": 14.7, "PBEsol": 11.7, "PBEsol on the mesh": 12.0}, "core's_part_of_a_in_HSE06_MHz": -2.72, "axial_b_MHz": {"HSE06": 2.76, "DD-PBE0": 2.85, "r²SCAN": 2.98, "PBEsol": 3.0, "PBEsol on the mesh": 3.22}, "principal_values_in_HSE06_MHz": [18.2, 10.0, 9.85], "axis_of_b_in_HSE06": "0.28 0.95 0.11"}], "agreement_between_methods": {"about": "Each is against HSE06. The overlap is 1 − Σ|s − s′|/Σ(|s| + |s′|) over all atoms, and is 1 where their spins are the same. The counts and the mean are over the shells above that have a principal value of 5 MHz or more in HSE06, and the mean is of the changes' sizes, in the principal value whose axis lies nearest to that of HSE06's largest.", "DD-PBE0": {"overlap_of_the_atoms'_spins": 0.98, "shells_with_the_same_sign_of_a": "8 of 8", "same_strongest_shell": true, "mean_change_in_the_largest_principal_value_percent": 3}, "r²SCAN": {"overlap_of_the_atoms'_spins": 0.98, "shells_with_the_same_sign_of_a": "8 of 8", "same_strongest_shell": true, "mean_change_in_the_largest_principal_value_percent": 10}, "PBEsol": {"overlap_of_the_atoms'_spins": 0.92, "shells_with_the_same_sign_of_a": "8 of 8", "same_strongest_shell": true, "mean_change_in_the_largest_principal_value_percent": 7}}, "host_crystal": {"space_group": "P6_3mc", "primitive_cell_Å": ["3.0779 0.0000 0.0000", "-1.5390 2.6655 0.0000", "0.0000 0.0000 10.0772"], "supercell_matrix": [[0, 4, 0], [2, -1, -1], [-5, -2, 0]], "nearest_image_Å": 12.3}, "run_times": ["a rough start in PBEsol or PBEsol+U, an HSE06 relaxation, and the couplings in HSE06 and then in the three other methods, and in PBEsol on a mesh, in VASP (161 atoms): 3,887 s on 16 vCPUs (AMD EPYC)."]}